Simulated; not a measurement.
{"formula": "LuNi2Si2", "space_group": "I4/mmm", "property": "optical response and colour of a metal", "method": {"name": "r²SCAN", "program": "dft", "known_error": "In our tests on 21 metals, its reflectance near 633 nm missed the measured one by 4 percentage points in the median, but by 19 to 28 in copper, TiN and AuAl₂, and in an earlier test by 38 in VN."}, "notes": ["The spectrum is that of independent particles, without local fields or spin–orbit coupling. The free electrons' damping isn't calculated, but taken as 0.1 eV. The transitions between bands are smeared by 0.1 eV, and their lifetimes, which would smooth peaks and dips, are left out.", "A reflectance is a flat surface's at normal incidence, and the colour is that of its mirror reflection in daylight. They and ε are means over polarisations. The film is free-standing and has that mean ε, and the sunlight is AM1.5G. The sphere is far smaller than the wavelength, and a value for a range is a mean over photon energy. The dip is the lowest clear local minimum from 390 to 750 nm, and its place is only rough.", "The lowest plasmon is taken as the first energy at which ε₁ rises through zero with an ε₂ under 2, or under 5 if that zero is sharp. The strongest peak of energy loss can lie far higher. Over 8 eV ε₁ often grazes zero, so the plasmon can be many eV wide, and another zero could have counted. Its energy hasn't been tested against measurement."], "values": {"unscreened_plasma_energy_of_free_electrons_eV": 5.21, "least_unscreened_plasma_energy_over_polarisations_eV": 4.67, "polarisation_of_plasmon_and_onset": "along c", "lowest_plasmon_eV": 17.49, "interband_onset_eV": null, "reflectance_percent": {"450 nm": 37, "550 nm": 42, "633 nm": 51, "650 nm": 54}, "permittivity_at_633_nm": {"ε1": -2.5, "ε2": 10}, "dip_in_reflectance": {"wavelength_nm": 470, "reflectance_percent": 36}, "interband_ε2": {"0.5 eV": 50, "0.75 eV": 44, "1 eV": 27, "1.25 eV": 17, "1.5 eV": 14, "2 eV": 9.7, "3 eV": 10, "5 eV": 7.7}, "plasmonic_quality_−ε1/ε2_at_633_nm": 0.25, "colour_CIELAB": {"L*": 72, "a*": 6, "b*": 7, "C*": 9}, "sunlight_absorbed_by_an_opaque_piece_percent": 41, "daylight_through_a_10_nm_film_percent": 41, "width_of_hyperbolic_range_eV": 0.0, "absorption_of_a_small_sphere_in_water_um2_per_um3": {"400 to 700 nm": 22, "700 to 1350 nm": 6.3}, "mean_interband_ε2_from_800_to_2500_nm": 29}, "structure": {"cell": {"a": 3.884, "c": 9.451}, "sites": [["Lu", "2a", 0, 0, 0], ["Ni", "4d", 0, 0.5, 0.25], ["Si", "4e", 0, 0, 0.3747]], "relaxed_in": "r²SCAN", "starting_structure": "a calculated one from the Materials Project"}, "ground_state": {"method": "r²SCAN", "program": "dft", "energy_above_hull_meV_per_atom": 0, "magnetic_order": "none"}, "notes_on_the_results": {"notes": ["The free electrons' plasma energy is 5.21 eV (4.7 across c and 6.2 along c). The plasmon is given for light polarised along c, where the crystal conducts best. That polarisation's ε₁ first rises through zero at 2.33 eV, but with an ε₂ of 5.7 that is too damped to count as a plasmon. The lowest zero that is sharp, or has little loss, is the plasmon at 17.49 eV.", "Up to 8 eV, the mean ε₂ of the transitions between bands has a local peak of 11 at 3.4 eV. For light polarised along c, the ε₂ of the transitions between bands is already over 1 at 0.3 eV, the lowest energy that is looked at, so no onset is given. A clear window, in which it stays under 1 just above the plasmon, is looked for only where the plasmon lies under 5 eV.", "At 633 nm, by axis, ε is −1.1 + 12i across c and −5.2 + 5.7i along c. Depending on the polarisation, it reflects 47% across c and 59% along c, a contrast of 12 points.", "Between 0.5 and 5 eV, a small sphere of it in water absorbs with its most prominent peak at 2.09 eV, where its cross-section for each volume is 24 μm² per μm³ and ε is −2.8 + 5.7i for the polarisation that absorbs most. By 5 eV that cross-section has risen further, to 50. The sphere's plasmon needs ε₁ near −3.5 and a small ε₂.", "From 6.79 eV to 7.18 eV, ε₁ is negative for one polarisation and positive for another, and that is the widest of several such stretches. But to count as hyperbolic it has to be larger in size than ε₂ in both, and no such range is 0.05 eV wide. Within that stretch it comes nearest at 7.04 eV, where ε is 0.12 + 7.8i across c and −2.3 + 7.7i along c."]}, "run_times": {"this_property": ["r²SCAN single point with independent-particle optics (5 atoms, 864 k-points, 38 empty bands): 4.0 min on 4 vCPUs (AMD EPYC)."]}}